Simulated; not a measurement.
{"formula": "Ca(SH)Br", "space_group": "P6_3mc", "property": "relaxed structure and formation energy", "method": {"name": "r²SCAN+rVV10", "program": "dft", "known_error": "On layered crystals in our tests, it missed measured formation enthalpies by 0.08 eV per atom and volumes by 1.9% on average. Its competing phases and elements may have used any of our builds. Put on one zero, their energies agreed within 0.13 meV per atom in nine of ten, but about one magnetic run in fifty ended in another state."}, "notes": ["A learned potential took the relaxation's first steps, and DFT finished it. No distortion of lower symmetry was looked for, except any that an order of spins or orbitals brings, so the crystal may be unstable against one.", "The hull is built from a list of measured and predicted phases of these elements, in the same method. Most of those were relaxed by a learned potential and then loosely by DFT, which in a few left the potential's cell as it was.", "The formation energy leaves out zero-point energy, which matters with so much hydrogen.", "Our list of phases has no other structure of this formula, so none was compared.", "The gap in r²SCAN+rVV10 is typically 20 to 30% too narrow, by our tests."], "structure": {"cell": {"a": 4.305, "c": 12.145}, "sites": [["Ca", "2b", "1/3", "2/3", 0], ["H", "2a", 0, 0, 0.2123], ["S", "2a", 0, 0, 0.1019], ["Br", "2b", "1/3", "2/3", 0.365]], "relaxed_in": "r²SCAN+rVV10", "before_relaxation": {"source": "a calculated one, made by putting other elements into a structure from the Materials Project or the Crystallography Open Database and relaxing it with the learned potential PET-OMat", "space_group": "P6_3mc", "cell": {"a": 4.358, "c": 13.188}, "sites": [["Ca", "2b", "1/3", "2/3", 0], ["H", "2a", 0, 0, 0.1971], ["S", "2a", 0, 0, 0.0949], ["Br", "2b", "1/3", "2/3", 0.3759]]}}, "values": {"formation_energy_eV_per_atom": -1.52, "energy_above_hull_meV_per_atom": 29, "cohesive_energy_eV_per_atom": 3.8, "band_gap_eV": 4.52, "gap_is_direct": false, "least_direct_gap_eV": 4.67, "density_g_per_cm3": 2.61, "volume_Å3_per_atom": 24.36, "magnetic_order": "none", "dimensions_of_bonding": 2, "is_polar": true, "nearest_neighbours_Å": {"H–S": 1.34, "Ca–S": 2.78, "Ca–Br": 2.98}, "neighbours": {"Ca": "3 S at 2.78 Å and 3 Br at 2.98 Å [CaS₃Br₃ octahedron, angles 83 to 102°]", "H": "1 S at 1.34 Å, facing 3 Br at 3.10 Å (S–H···Br 127°, beyond van der Waals contact)", "S": "1 H at 1.34 Å and 3 Ca at 2.78 Å", "Br": "3 Ca at 2.98 Å"}, "lowest_mixture_of_other_formulas": [{"formula": "H2S", "space_group": "Pbcm", "share_of_atoms": 0.375, "formation_energy_eV_per_atom": -0.175, "structure_is_from": "the Materials Project"}, {"formula": "CaBr2", "space_group": "R-3m", "share_of_atoms": 0.375, "formation_energy_eV_per_atom": -2.298, "structure_is_from": "Alexandria"}, {"formula": "CaS", "space_group": "Fm-3m", "share_of_atoms": 0.25, "formation_energy_eV_per_atom": -2.485, "structure_is_from": "the Materials Project"}], "energy_above_that_mixture_meV_per_atom": 29}, "notes_on_the_results": {"notes": ["Through its 3 S and 3 Br, Ca shares edges with 6 Ca.", "The strongest bonds, judged by their lengths, form layers, and the shortest contact between those is H–Br at 3.10 Å.", "The formation energy is relative to fcc Ca, H₂ molecules, orthorhombic S₈ and solid Br₂.", "The CaBr₂ in the mixture lies 7 meV per atom below a measured form, which is in space group Pnnm (COD 4031227).", "No moments survive from a start with parallel spins.", "The band gap is indirect, from Γ to M. The least direct gap lies at Γ."]}, "run_times": {"relaxation_and_ground_state": ["r²SCAN+rVV10 single point (8 atoms, 54 k-points, spin-polarised): 6 s on 4 vCPUs (AMD EPYC 9R45).", "r²SCAN+rVV10 relaxation, 2 runs (8 atoms): 8 s (54 k-points, 7 steps) and 8 s (243 k-points, 2 steps) on 4 vCPUs.", "r²SCAN+rVV10 single point with band energies, 2 runs (8 atoms, 54 k-points): 7 s (bands at 8 k-points) and 12 s (bands at 49 k-points) on 4 vCPUs (Intel Xeon).", "Together these used 2.7 vCPU-minutes."]}}